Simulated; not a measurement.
{"formula": "NiSn(SO4)2", "space_group": "C2/m", "property": "orbital make-up of the electronic states", "method": {"name": "r²SCAN+U (U = 2.4 eV on Ni), with Löwdin's projections of the states", "program": "our DFT code", "known_error": "In our tests on eleven compounds of Cr to Ni, VASP's U, which acts on other orbitals than our DFT code's, gave the d states 1 to 9 points more of the valence edge, in one made the lowest empty state another band's, and moved the d states' centre up by up to 0.4 eV and the anion's p down by up to 0.6 in the five where those were compared, while another choice of orbitals often changes a share by 10 to 60% of itself."}, "notes": ["Our DFT code projects the states on free atoms' orbitals, made orthogonal by Löwdin's method, and our own script averages over energy, so counts and shares are approximate.", "A shell's centre is the mean energy of the middle 80% of its filled states, over all its element's atoms, and its marks are the means around their 10% and 90% points. Its count includes its share of the bonds, so a formally empty shell has one too.", "What a shell has below the lowest energy that is counted, as in the 2s bands of N, O and F, is left out, so its count can be short.", "Energies are from the valence-band top, and states are counted down to −12 eV, or −17 for Sn 5s. A shell may have gaps between its marks, so its centre is a mean and needn't be a level. Weight in a distant band can pull a mark far out, and the centre too.", "The U lowers the filled states of the shell that it acts on and raises the empty ones, so these figures depend on its size.", "The shares of the highest filled and the lowest empty state are means over any states that are degenerate with them. Those within 0.3 eV can differ, since a flatter band nearby can outweigh that state.", "The rest of the states lies in shells that aren't named, such as most elements' outer s, or in no orbital, as between the atoms. Most metals' empty p shells aren't projected on, so their neighbours' counts and shares take in part of that weight.", "These states are calculated without spin–orbit coupling, which would split Sn 5p.", "The remaining notes are on the crystal's structure and ground state.", "In our tests on oxides of divalent Mn or Ni, the gap in r²SCAN with a U was mostly too narrow, by up to 1.8 eV.", "r²SCAN+U can choose the wrong magnetic order, or give one to a crystal that really has none."], "structure": {"cell": {"a": 8.059, "b": 5.218, "c": 7.318, "beta": 93.63}, "sites": [["Ni", "2a", 0, 0, 0], ["Sn", "2c", 0, 0, 0.5], ["S", "4i", 0.3684, 0, 0.2169], ["O", "4i", 0.246, 0, 0.0626], ["O", "4i", 0.2982, 0, 0.3986], ["O", "8j", 0.0235, 0.2671, 0.7923]], "relaxed_in": "r²SCAN+U (U = 2.4 eV on Ni)", "starting_structure": "a calculated one from the Alexandria database"}, "values": {"filled_shells": {"Ni 3d": {"electrons_per_atom": 8.2, "centre_eV": -2.71, "lower_mark_eV": -5.4, "upper_mark_eV": -1.1}, "Sn 5s": {"electrons_per_atom": 1.9, "centre_eV": -3.29, "lower_mark_eV": -7.7, "upper_mark_eV": -0.1}, "Sn 5p": {"electrons_per_atom": 0.8, "centre_eV": -4.81, "lower_mark_eV": -9.0, "upper_mark_eV": -2.0}, "S 3p": {"electrons_per_atom": 1.2, "centre_eV": -6.81, "lower_mark_eV": -7.7, "upper_mark_eV": -3.8}, "O 2p": {"electrons_per_atom": 4.9, "centre_eV": -3.62, "lower_mark_eV": -7.7, "upper_mark_eV": -0.9}}, "shares_within_0.3_eV_of_the_valence_band_top_percent": {"O 2p": 57, "Sn 5s": 33, "Ni 3d": 5, "the rest": 4}, "shares_within_0.3_eV_of_the_conduction_band_bottom_percent": {"Ni 3d": 82, "O 2p": 6, "Sn 5p": 4, "S 3p": 2, "the rest": 6}, "shares_of_the_highest_filled_state_percent": {"O 2p": 60, "Sn 5s": 34, "Ni 3d": 2, "the rest": 3}, "shares_of_the_lowest_empty_state_percent": {"Ni 3d": 80, "Sn 5p": 8, "O 2p": 5, "S 3p": 1, "the rest": 6}}, "ground_state": {"method": "r²SCAN+U", "program": "our DFT code", "energy_above_hull_meV_per_atom": 47, "magnetic_order": "antiferromagnetic"}, "run_times": {"this_property": ["Our DFT code, r²SCAN+U single point with density of states (24 atoms, 72 k-points, 672-point k-mesh for the density of states, spin-polarised): 2.3 min on 16 vCPUs (AMD EPYC)."]}}